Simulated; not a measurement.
{"formula": "MgInRhO4", "space_group": "P4_122", "property": "orbital make-up of the electronic states", "method": {"name": "r²SCAN, with Löwdin's projections of the states", "program": "our DFT code", "known_error": "In our tests on 61 crystals, our DFT code and VASP agreed within 0.05 eV on a centre and 1 point on a share nine times in ten, but another choice of orbitals often changes a share by 10 to 60% of itself, and typically moves a centre by 0.1 eV, or by 0.3 for an early metal's d and 0.7 for a metal's p."}, "notes": ["Our DFT code projects the states on free atoms' orbitals, made orthogonal by Löwdin's method, and our own script averages over energy, so counts and shares are approximate.", "A shell's centre is the mean energy of the middle 80% of its filled states, over all its element's atoms, and its marks are the means around their 10% and 90% points. Its count includes its share of the bonds, so a formally empty shell has one too.", "What a shell has below the lowest energy that is counted, as in the 2s bands of N, O and F, is left out, so its count can be short.", "Energies are from the valence-band top, and states are counted down to −12 eV, or −17 for In 5s. A shell may have gaps between its marks, so its centre is a mean and needn't be a level. Weight in a distant band can pull a mark far out, and the centre too.", "The shares of the highest filled and the lowest empty state are means over any states that are degenerate with them. Those within 0.3 eV can differ, since a flatter band nearby can outweigh that state.", "The rest of the states lies in shells that aren't named, such as most elements' outer s, or in no orbital, as between the atoms. Most metals' empty p shells aren't projected on, so their neighbours' counts and shares take in part of that weight.", "These states are calculated without spin–orbit coupling, which would split In 5p.", "The remaining notes are on the crystal's structure and ground state.", "The gap of an oxide of Zn, Cd, In or tetravalent Sn in r²SCAN is often half the real one."], "structure": {"cell": {"a": 6.176, "c": 8.728}, "sites": [["Mg", "4c", 0.2535, 0.2535, 0.375], ["In", "4a", 0, 0.2577, 0], ["Rh", "4b", 0.5, 0.2564, 0], ["O", "8d", 0.0194, 0.2605, 0.7513], ["O", "8d", 0.2623, 0.4893, 0.986]], "relaxed_in": "r²SCAN", "starting_structure": "a calculated one from the Open Quantum Materials Database"}, "values": {"filled_shells": {"In 5s": {"electrons_per_atom": 0.6, "centre_eV": -5.98, "lower_mark_eV": -7.0, "upper_mark_eV": -1.6}, "In 5p": {"electrons_per_atom": 0.7, "centre_eV": -4.93, "lower_mark_eV": -6.3, "upper_mark_eV": -2.9}, "Rh 4d": {"electrons_per_atom": 7.3, "centre_eV": -2.12, "lower_mark_eV": -5.9, "upper_mark_eV": -0.3}, "O 2p": {"electrons_per_atom": 5.0, "centre_eV": -3.99, "lower_mark_eV": -6.1, "upper_mark_eV": -1.9}}, "shares_within_0.3_eV_of_the_valence_band_top_percent": {"Rh 4d": 73, "O 2p": 24, "In 5s": 1, "In 5p": 1, "the rest": 2}, "shares_within_0.3_eV_of_the_conduction_band_bottom_percent": {"Rh 4d": 50, "O 2p": 21, "In 5p": 6, "In 5s": 2, "the rest": 20}, "shares_of_the_highest_filled_state_percent": {"Rh 4d": 72, "O 2p": 27, "In 5p": 1, "the rest": 1}, "shares_of_the_lowest_empty_state_percent": {"Rh 4d": 51, "O 2p": 20, "In 5p": 7, "In 5s": 2, "the rest": 19}}, "ground_state": {"method": "r²SCAN", "program": "our DFT code", "energy_above_hull_meV_per_atom": 18, "magnetic_order": "none"}, "run_times": {"this_property": ["Our DFT code, r²SCAN single point with density of states (28 atoms, 48 k-points, 567-point k-mesh for the density of states): 48 s on 16 vCPUs (AMD EPYC)."]}}